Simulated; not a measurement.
{"series": "Ions by the loss of O from Hf(O)X2, in the gas", "what_changes": "the ligand X", "about": "These values are gathered from the members' own records, and the series may have further members that aren't given here. A pair of members is compared in the methods that have both. The methods disagree on it if two put it in opposite orders, each by more than any stated margin, and it's otherwise too close to tell if one is within that margin. Signs are counted likewise. A percentage is null where the mean size is within the margin. Agreement between methods doesn't show that they're right.", "quantities": [{"quantity": "the threshold at 0 K of dissociative attachment, with the electron on what is lost, in eV", "methods_and_checks": ["A threshold is the least energy that an electron has to bring for the parts at rest, with no barrier or resonance calculated, and a negative one means that the step gives out energy. Single points in PySCF, in a triple-zeta basis with diffuse functions (quadruple zeta for CCSD(T)), on ωB97X-D3(BJ) structures, with a shared spin–orbit shift and, unless the value is vertical, zero-point energy. A member may never have been made. Each ion has the lowest form that any start reached. Other isomers weren't searched for, and may lie lower. Thresholds of attachment aren't checked against measurements."], "members": [{"member": "e⁻ + Hf(O)H2 → HfH2 + O⁻ (X = H)", "note": "In ωB97M-V, HfH2 is a mixture of spins (⟨S²⟩ is 0.32, against 0.00 for a pure singlet), and no energy is corrected for that.", "ωB97M-V": 6.32, "PBE0-D3(BJ)": 6.41, "r²SCAN-D4": 6.53, "B2GP-PLYP-D3(BJ)": 6.68, "CCSD(T)": 6.52}, {"member": "e⁻ + HfOF2 → HfF2 + O⁻ (X = F)", "ωB97M-V": 5.26, "PBE0-D3(BJ)": 5.49, "r²SCAN-D4": 5.61, "B2GP-PLYP-D3(BJ)": 5.54, "CCSD(T)": 5.35}, {"member": "e⁻ + HfOCl2 → HfCl2 + O⁻ (X = Cl)", "note": "In the reference determinant of CCSD(T), HfCl2 is a mixture of spins (⟨S²⟩ is 0.51, against 0.00 for a pure singlet), which makes CCSD(T) and B2GP-PLYP-D3(BJ) less sure.", "ωB97M-V": 5.61, "PBE0-D3(BJ)": 5.79, "r²SCAN-D4": 5.96, "B2GP-PLYP-D3(BJ)": 5.98, "CCSD(T)": 5.85}, {"member": "e⁻ + HfOBr2 → HfBr2 + O⁻ (X = Br)", "note": "In ωB97M-V, HfBr2 is a mixture of spins (⟨S²⟩ is 0.19, against 0.00 for a pure singlet), and no energy is corrected for that.", "ωB97M-V": 5.69, "PBE0-D3(BJ)": 5.86, "r²SCAN-D4": 6.02, "B2GP-PLYP-D3(BJ)": 6.05, "CCSD(T)": 5.94}, {"member": "e⁻ + HfOI2 → HfI2 + O⁻ (X = I)", "note": "In ωB97M-V, HfI2 is a mixture of spins (⟨S²⟩ is 0.25, against 0.00 for a pure singlet), and no energy is corrected for that.", "ωB97M-V": 5.85, "PBE0-D3(BJ)": 6.0, "r²SCAN-D4": 6.16, "B2GP-PLYP-D3(BJ)": 6.19, "CCSD(T)": 6.09}, {"member": "e⁻ + HfO(OH)2 → Hf(OH)2 + O⁻ (X = OH, hydroxo)", "ωB97M-V": 5.31, "PBE0-D3(BJ)": 5.54, "r²SCAN-D4": 5.93, "B2GP-PLYP-D3(BJ)": 5.57, "CCSD(T)": 5.4}], "agreement": {"margin": 0.05, "all methods": {"on_each_member's_sign": {"agree": 6, "disagree": 0}, "on_each_pair's_order": {"agree": 13, "disagree": 0, "too_close_to_tell": 2}}, "PBE0-D3(BJ) against ωB97M-V": {"on_each_member's_sign": {"agree": 6, "disagree": 0}, "on_each_pair's_order": {"agree": 14, "disagree": 0, "too_close_to_tell": 1}, "mean_difference": 0.175, "mean_absolute_difference_as_percent_of_the_mean_size": 3.1, "mean_absolute_difference_in_changes_between_members_as_percent_of_their_mean_size": 13.6}, "r²SCAN-D4 against ωB97M-V": {"on_each_member's_sign": {"agree": 6, "disagree": 0}, "on_each_pair's_order": {"agree": 13, "disagree": 0, "too_close_to_tell": 2}, "mean_difference": 0.362, "mean_absolute_difference_as_percent_of_the_mean_size": 6.4, "mean_absolute_difference_in_changes_between_members_as_percent_of_their_mean_size": 31.3}, "B2GP-PLYP-D3(BJ) against ωB97M-V": {"on_each_member's_sign": {"agree": 6, "disagree": 0}, "on_each_pair's_order": {"agree": 14, "disagree": 0, "too_close_to_tell": 1}, "mean_difference": 0.328, "mean_absolute_difference_as_percent_of_the_mean_size": 5.8, "mean_absolute_difference_in_changes_between_members_as_percent_of_their_mean_size": 11.6}, "CCSD(T) against ωB97M-V": {"on_each_member's_sign": {"agree": 6, "disagree": 0}, "on_each_pair's_order": {"agree": 14, "disagree": 0, "too_close_to_tell": 1}, "mean_difference": 0.185, "mean_absolute_difference_as_percent_of_the_mean_size": 3.3, "mean_absolute_difference_in_changes_between_members_as_percent_of_their_mean_size": 18.4}}}, {"quantity": "the threshold at 0 K of dissociative ionisation, in eV", "methods_and_checks": ["A threshold is the least energy that an electron has to bring for the parts at rest, with no barrier or resonance calculated, and a negative one means that the step gives out energy. Single points in PySCF, in a triple-zeta basis with diffuse functions (quadruple zeta for CCSD(T)), on ωB97X-D3(BJ) structures, with a shared spin–orbit shift and, unless the value is vertical, zero-point energy. A member may never have been made. Each ion has the lowest form that any start reached. Other isomers weren't searched for, and may lie lower. The check that follows covers only the members that are marked as within it. On 16 measured thresholds of dissociative ionisation (of halomethanes, three hydrides and three carbonyls), ωB97M-V is off by a mean of 0.25 eV (2.1%), which passes the limit of 3% that was set beforehand, as do its trends."], "members": [{"member": "e⁻ + Hf(O)H2 → HfH2⁺ + O + 2 e⁻ (X = H)", "ωB97M-V": 14.86, "PBE0-D3(BJ)": 14.8, "r²SCAN-D4": 15.09, "B2GP-PLYP-D3(BJ)": 15.01, "CCSD(T)": 14.99}, {"member": "e⁻ + HfOF2 → HfF2⁺ + O + 2 e⁻ (X = F)", "ωB97M-V": 14.5, "PBE0-D3(BJ)": 14.38, "r²SCAN-D4": 14.59, "B2GP-PLYP-D3(BJ)": 14.6, "CCSD(T)": 14.6}, {"member": "e⁻ + HfOCl2 → HfCl2⁺ + O + 2 e⁻ (X = Cl)", "ωB97M-V": 14.74, "PBE0-D3(BJ)": 14.56, "r²SCAN-D4": 14.8, "B2GP-PLYP-D3(BJ)": 14.82, "CCSD(T)": 14.86}, {"member": "e⁻ + HfOBr2 → HfBr2⁺ + O + 2 e⁻ (X = Br)", "ωB97M-V": 14.73, "PBE0-D3(BJ)": 14.52, "r²SCAN-D4": 14.75, "B2GP-PLYP-D3(BJ)": 14.75, "CCSD(T)": 14.83}, {"member": "e⁻ + HfOI2 → HfI2⁺ + O + 2 e⁻ (X = I)", "ωB97M-V": 14.75, "PBE0-D3(BJ)": 14.49, "r²SCAN-D4": 14.73, "B2GP-PLYP-D3(BJ)": 14.67, "CCSD(T)": 14.77}, {"member": "e⁻ + HfO(OH)2 → Hf(OH)2⁺ + O + 2 e⁻ (X = OH, hydroxo)", "ωB97M-V": 13.44, "PBE0-D3(BJ)": 13.27, "r²SCAN-D4": 13.53, "B2GP-PLYP-D3(BJ)": 13.49, "CCSD(T)": 13.53}], "agreement": {"margin": 0.05, "all methods": {"on_each_member's_sign": {"agree": 6, "disagree": 0}, "on_each_pair's_order": {"agree": 12, "disagree": 0, "too_close_to_tell": 3}}, "PBE0-D3(BJ) against ωB97M-V": {"on_each_member's_sign": {"agree": 6, "disagree": 0}, "on_each_pair's_order": {"agree": 12, "disagree": 0, "too_close_to_tell": 3}, "mean_difference": -0.167, "mean_absolute_difference_as_percent_of_the_mean_size": 1.1, "mean_absolute_difference_in_changes_between_members_as_percent_of_their_mean_size": 16.3}, "r²SCAN-D4 against ωB97M-V": {"on_each_member's_sign": {"agree": 6, "disagree": 0}, "on_each_pair's_order": {"agree": 12, "disagree": 0, "too_close_to_tell": 3}, "mean_difference": 0.0783, "mean_absolute_difference_as_percent_of_the_mean_size": 0.6, "mean_absolute_difference_in_changes_between_members_as_percent_of_their_mean_size": 19.0}, "B2GP-PLYP-D3(BJ) against ωB97M-V": {"on_each_member's_sign": {"agree": 6, "disagree": 0}, "on_each_pair's_order": {"agree": 12, "disagree": 0, "too_close_to_tell": 3}, "mean_difference": 0.0533, "mean_absolute_difference_as_percent_of_the_mean_size": 0.6, "mean_absolute_difference_in_changes_between_members_as_percent_of_their_mean_size": 18.1}, "CCSD(T) against ωB97M-V": {"on_each_member's_sign": {"agree": 6, "disagree": 0}, "on_each_pair's_order": {"agree": 12, "disagree": 0, "too_close_to_tell": 3}, "mean_difference": 0.0933, "mean_absolute_difference_as_percent_of_the_mean_size": 0.6, "mean_absolute_difference_in_changes_between_members_as_percent_of_their_mean_size": 8.1}}}, {"quantity": "the threshold at 0 K of dissociative attachment, with the electron on what remains, in eV", "methods_and_checks": ["A threshold is the least energy that an electron has to bring for the parts at rest, with no barrier or resonance calculated, and a negative one means that the step gives out energy. Single points in PySCF, in a triple-zeta basis with diffuse functions (quadruple zeta for CCSD(T)), on ωB97X-D3(BJ) structures, with a shared spin–orbit shift and, unless the value is vertical, zero-point energy. A member may never have been made. Each ion has the lowest form that any start reached. Other isomers weren't searched for, and may lie lower. Thresholds of attachment aren't checked against measurements."], "members": [{"member": "e⁻ + Hf(O)H2 → HfH2⁻ + O (X = H)", "note": "In the reference determinant of B2GP-PLYP-D3(BJ), HfH2⁻ is a mixture of spins (⟨S²⟩ is 1.10, against 0.75 for a pure doublet), which makes B2GP-PLYP-D3(BJ) less sure.", "ωB97M-V": 7.26, "PBE0-D3(BJ)": 7.19, "r²SCAN-D4": 7.39, "B2GP-PLYP-D3(BJ)": 7.54, "CCSD(T)": 7.24}, {"member": "e⁻ + HfOF2 → HfF2⁻ + O (X = F)", "ωB97M-V": 5.93, "PBE0-D3(BJ)": 5.94, "r²SCAN-D4": 6.25, "B2GP-PLYP-D3(BJ)": 6.08, "CCSD(T)": 5.97}, {"member": "e⁻ + HfOCl2 → HfCl2⁻ + O (X = Cl)", "ωB97M-V": 5.83, "PBE0-D3(BJ)": 5.88, "r²SCAN-D4": 6.21, "B2GP-PLYP-D3(BJ)": 6.0, "CCSD(T)": 5.9}, {"member": "e⁻ + HfOBr2 → HfBr2⁻ + O (X = Br)", "ωB97M-V": 5.81, "PBE0-D3(BJ)": 5.88, "r²SCAN-D4": 6.21, "B2GP-PLYP-D3(BJ)": 6.0, "CCSD(T)": 5.89}, {"member": "e⁻ + HfOI2 → HfI2⁻ + O (X = I)", "ωB97M-V": 5.85, "PBE0-D3(BJ)": 5.94, "r²SCAN-D4": 6.28, "B2GP-PLYP-D3(BJ)": 6.06, "CCSD(T)": 5.96}, {"member": "e⁻ + HfO(OH)2 → Hf(OH)2⁻ + O (X = OH, hydroxo)", "ωB97M-V": 6.68, "PBE0-D3(BJ)": 6.65, "r²SCAN-D4": 6.94, "B2GP-PLYP-D3(BJ)": 6.8, "CCSD(T)": 6.64}], "agreement": {"margin": 0.05, "all methods": {"on_each_member's_sign": {"agree": 6, "disagree": 0}, "on_each_pair's_order": {"agree": 9, "disagree": 0, "too_close_to_tell": 6}}, "PBE0-D3(BJ) against ωB97M-V": {"on_each_member's_sign": {"agree": 6, "disagree": 0}, "on_each_pair's_order": {"agree": 11, "disagree": 0, "too_close_to_tell": 4}, "mean_difference": 0.02, "mean_absolute_difference_as_percent_of_the_mean_size": 0.9, "mean_absolute_difference_in_changes_between_members_as_percent_of_their_mean_size": 11.5}, "r²SCAN-D4 against ωB97M-V": {"on_each_member's_sign": {"agree": 6, "disagree": 0}, "on_each_pair's_order": {"agree": 9, "disagree": 0, "too_close_to_tell": 6}, "mean_difference": 0.32, "mean_absolute_difference_as_percent_of_the_mean_size": 5.1, "mean_absolute_difference_in_changes_between_members_as_percent_of_their_mean_size": 20.0}, "B2GP-PLYP-D3(BJ) against ωB97M-V": {"on_each_member's_sign": {"agree": 6, "disagree": 0}, "on_each_pair's_order": {"agree": 11, "disagree": 0, "too_close_to_tell": 4}, "mean_difference": 0.187, "mean_absolute_difference_as_percent_of_the_mean_size": 3.0, "mean_absolute_difference_in_changes_between_members_as_percent_of_their_mean_size": 10.1}, "CCSD(T) against ωB97M-V": {"on_each_member's_sign": {"agree": 6, "disagree": 0}, "on_each_pair's_order": {"agree": 11, "disagree": 0, "too_close_to_tell": 4}, "mean_difference": 0.04, "mean_absolute_difference_as_percent_of_the_mean_size": 1.0, "mean_absolute_difference_in_changes_between_members_as_percent_of_their_mean_size": 10.9}}}]}